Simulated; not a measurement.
{"formula": "CeMn2GaO6", "space_group": "R3", "property": "band gap", "method": {"name": "HSE06, without phonons or spin–orbit coupling", "program": "dft", "known_error": "In our tests on 44 magnetic insulators of 3d metals, HSE06 missed the measured gap, mostly an edge of absorption, by 0.7 eV on average, and was usually too wide."}, "notes": ["HSE06 can hold up moments and open a false gap in a compound that is really a metal, as many with one d electron or a mixed valence are.", "Coordinates of k are in the reciprocal axes of the conventional cell.", "The remaining notes are on the crystal's structure and ground state.", "r²SCAN+U can choose the wrong magnetic order, or give one to a crystal that really has none."], "caution": "The crystal's structure or ground state is in some doubt; see the notes after the results.", "values": {"band_gap_eV": 0.98, "gap_type": "direct", "valence_top_at": "zone-boundary point k = (0, 0.5, 1)", "conduction_bottom_at": "zone-boundary point k = (0, 0.5, 1)", "least_direct_gap_eV": 0.98, "sizes_of_the_largest_moments_within_atomic_spheres_μB": {"Mn": 4.06, "Ce": 0.92}}, "structure": {"cell": {"a": 5.251, "c": 14.271}, "sites": [["Ce", "3a", 0, 0, 0], ["Mn", "3a", 0, 0, 0.2218], ["Mn", "3a", 0, 0, 0.7389], ["Ga", "3a", 0, 0, 0.5298], ["O", "9b", 0.0035, 0.3095, 0.1404], ["O", "9b", 0.0918, 0.748, 0.2945]], "relaxed_in": "r²SCAN+U (U = 1 eV on Ce and 1.7 eV on Mn)", "starting_structure": "a calculated one from the Alexandria database"}, "ground_state": {"method": "r²SCAN+U", "program": "dft", "energy_above_hull_meV_per_atom": 153, "band_gap_eV": 0.09, "magnetic_order": "ferromagnetic"}, "notes_on_the_results": {"notes": ["Both edges belong to the majority spin.", "The valence bands are as high at the zone-boundary point k = (0, 0, 1.5), to within 0.01 eV.", "The remaining notes are on the crystal's structure and ground state.", "The Mn ions lie on a symmetry axis and, by a rough count from the net moment, may have their d level partly filled, and no run started from a Jahn–Teller distortion that alternates from ion to ion. So r²SCAN+U could have missed a gap that needs such a distortion, or an order of the orbitals or charges."]}, "run_times": {"this_property": ["HSE06 single point with band energies, 3 runs (10 atoms, 4×4×4 k-mesh, spin-polarised): from 2.8 min (bands at 7 k-points) to 3.8 min (bands at 3 k-points) on 16 vCPUs (Intel Xeon), summing to 9.6 min.", "PBEsol+U single point, 2 runs (10 atoms, 25 k-points, spin-polarised): 10 to 20 s each on 4 vCPUs (Intel Xeon).", "PBEsol+U search for the lowest filling of the orbitals (10 atoms, 25 k-points, spin-polarised, light settings): 20 s on 4 vCPUs (Intel Xeon).", "Together these used 2.6 vCPU-hours."]}}